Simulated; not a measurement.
{"formula": "Nb2WMn", "space_group": "P4/mmm", "property": "magnetic ground state among collinear orders", "method": {"name": "r²SCAN", "program": "dft", "known_error": "On metals of V to Ni other than oxides and halides in our tests, it told rightly whether a magnet has a net moment or is an antiferromagnet in 82 of 96, made strong magnets' net moments 14% too large on average, and gave moments to 13 of 22 that have no magnetic order. Its competing phases and elements may have used any of our builds. Put on one zero, their energies agreed within 0.13 meV per atom in nine of ten, but about one magnetic run in fifty ended in another state."}, "notes": ["The moments are spins alone, and a site's is that within a sphere whose radius is about 0.4 of its atom's shortest bond.", "The values with spin–orbit coupling rest on a further run, with no atom moved and the spins started along c. All the others leave it out.", "Plain r²SCAN's moments in the antiferromagnetic metals that we tested were about right where the measured ones are large, but 1 to 2 μB too high where those are about 2 μB or less. Plain r²SCAN also gives moments, small or large, to many metals that have no magnetic order."], "caution": "Some of these results are doubtful; see the notes after them.", "structure": {"cell": {"a": 3.197, "c": 6.359}, "sites": [["Nb", "2g", 0, 0, 0.2505], ["W", "1c", 0.5, 0.5, 0], ["Mn", "1d", 0.5, 0.5, 0.5]], "relaxed_in": "r²SCAN", "starting_structure": "a calculated one from the Alexandria database"}, "values": {"magnetic_order": "antiferromagnetic", "kind_of_order_is_decided_in_this_method": true, "net_moment_μB_per_formula_unit": 0.0, "site_moments_μB": {"Nb": [0.54, -0.54], "Mn": [2.77, -2.77]}, "with_spin_orbit": {"sizes_of_spin_moments_μB": {"Nb": 0.54, "Mn": 2.77}}, "without_it_on_the_same_k_points": {"sizes_of_spin_moments_μB": {"Nb": 0.54, "Mn": 2.78}}, "list_of_orders": [{"order": "the ground state's order (spins opposed in 1/3 of the Mn–Mn pairs at 6.31 Å)", "energy_meV_per_magnetic_atom": -11.8}, {"order": "parallel spins (0.6 μB on Mn)", "energy_meV_per_magnetic_atom": 0}]}, "ground_state": {"method": "r²SCAN", "program": "dft", "energy_above_hull_meV_per_atom": 73}, "notes_on_the_results": {"notes": ["By their coarse meshes of k-points, the list's energies can be several meV off.", "Spins are parallel out to 4.52 Å, and opposed in all of the Mn–Mn pairs at 6.36 Å and in none at 6.39 Å. The spins form alternating (001) layers, 6.4 Å apart.", "This is the lowest state found from 12 collinear starts. The list's distances and energies, per Mn, are from rougher runs with fewer k-points, on the structure relaxed from parallel spins. With the two compared states relaxed and with the full k-points, this state lies 58 meV per Mn below parallel spins.", "This order ends lower than in the list, after a relaxation that strains the crystal by up to 1.4% and shifts atoms by up to 0.06 Å."]}}